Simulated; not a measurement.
{"formula": "La3Fe2Sn7", "space_group": "Cmmm", "property": "magnetic ground state among collinear orders", "method": {"name": "r²SCAN", "program": "dft", "known_error": "On metals of V to Ni other than oxides and halides in our tests, it told rightly whether a magnet has a net moment or is an antiferromagnet in 82 of 96, made strong magnets' net moments 14% too large on average, and gave moments to 13 of 22 that have no magnetic order. Its competing phases and elements may have used any of our builds. Put on one zero, their energies agreed within 0.13 meV per atom in nine of ten, but about one magnetic run in fifty ended in another state."}, "notes": ["The moments are spins alone, and a site's is that within a sphere whose radius is about 0.4 of its atom's shortest bond.", "A label such as Sn4 counts that element's sites, in the structure's order.", "The values with spin–orbit coupling rest on a further run, with no atom moved and the spins started along c. All the others leave it out.", "r²SCAN puts the magnetic metals Cr, Fe and Co too low in energy beside many of their compounds, so one that has been made can seem unstable, most of all where that element is among its competing phases.", "Plain r²SCAN's moments in the antiferromagnetic metals that we tested were about right where the measured ones are large, but 1 to 2 μB too high where those are about 2 μB or less. Plain r²SCAN also gives moments, small or large, to many metals that have no magnetic order."], "caution": "Some of these results are doubtful; see the notes after them.", "values": {"magnetic_order": "antiferromagnetic", "kind_of_order_is_decided_in_this_method": true, "net_moment_μB_per_formula_unit": 0.0, "site_moments_μB": {"Fe": [2.45, -2.45], "Sn4": [0.03, -0.03]}, "with_spin_orbit": {"sizes_of_spin_moments_μB": {"Fe": 2.45}}, "without_it_on_the_same_k_points": {"sizes_of_spin_moments_μB": {"Fe": 2.45}}, "list_of_orders": [{"order": "the ground state's order (spins opposed in half of the Fe–Fe pairs at 4.70 Å, none at 7.04 Å and half at 7.27 Å)", "energy_meV_per_magnetic_atom": -22}, {"order": "spins opposed in half of the Fe–Fe pairs at 4.70 Å, all at 7.04 Å and none at 7.27 Å", "energy_meV_per_magnetic_atom": -17.0}, {"order": "spins opposed in half of the Fe–Fe pairs at 4.70 Å, all at 7.04 Å and half at 7.27 Å", "energy_meV_per_magnetic_atom": -15.1}, {"order": "spins opposed in half of the Fe–Fe pairs at 4.70 Å, all at 7.04 Å and all at 7.27 Å", "energy_meV_per_magnetic_atom": -7.0}, {"order": "parallel spins", "energy_meV_per_magnetic_atom": 0}, {"order": "spins opposed in all of the Fe–Fe pairs at 4.70 Å, none at 7.04 Å and half at 7.27 Å", "energy_meV_per_magnetic_atom": 6.1}]}, "structure": {"cell": {"a": 4.692, "b": 27.876, "c": 4.701}, "sites": [["La", "2a", 0, 0, 0], ["La", "4j", 0, 0.3163, 0.5], ["Fe", "4i", 0, 0.1274, 0], ["Sn", "2c", 0.5, 0, 0.5], ["Sn", "4i", 0, 0.2187, 0], ["Sn", "4i", 0, 0.4112, 0], ["Sn", "4j", 0, 0.089, 0.5]], "relaxed_in": "r²SCAN", "starting_structure": "a calculated one from the Alexandria database"}, "ground_state": {"method": "r²SCAN", "program": "dft", "energy_above_hull_meV_per_atom": 74}, "notes_on_the_results": {"notes": ["By their coarse meshes of k-points, the list's energies can be several meV off.", "Spins are opposed in half of the Fe–Fe pairs at 4.70 Å and in all at 6.64 Å. The spins form (110) layers 1.2 to 3.4 Å apart, two up and two down.", "This is the lowest state found from 18 collinear starts. The list's distances and energies, per Fe, are from rougher runs with fewer k-points, on the structure relaxed from parallel spins. With the two compared states relaxed and with the full k-points, this state lies 39 meV per Fe below parallel spins. The list leaves out further states, from +11.9 up.", "In its magnetic order, a distortion shifts atoms by up to 0.02 Å, which is averaged out in the structure that is given."]}}